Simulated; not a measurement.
{"formula": "Fe3Pt4Cu2", "space_group": "C2/m", "property": "plasma frequency and Fermi velocity", "method": {"name": "r²SCAN", "program": "The DFT code and BoltzTraP2 26.3.1", "known_error": "In our tests on 28 metals, its plasma frequencies missed the measured ones by 13% in the median and were mostly too high, most of all in the magnets Fe and FeSn, at 1.7 and 2.6 times the measured."}, "notes": ["BoltzTraP2 interpolated the bands from 1214 irreducible k-points. The sums over the Fermi surface are at 300 K, without spin–orbit coupling. The plasma frequency is Drude's, unscreened. All electrons are taken to have one mean free path λ, which isn't calculated. Correlations that make electrons heavier are left out.", "These are the figures of the magnetic order that is given, and can change much with that order.", "The remaining notes are on the crystal's structure and ground state.", "r²SCAN puts the magnetic metals Cr, Fe and Co too low in energy beside many of their compounds, so one that has been made can seem unstable, most of all where that element is among its competing phases.", "r²SCAN can give a metal moments that are too large, or that the real one lacks, and can choose the wrong order."], "values": {"plasma_frequency_eV": 4.81, "rms_fermi_velocity_1e5_m_per_s": 5.55, "resistivity_times_mean_free_path_1e-16_ohm_m2": 15.1, "lowest_plasma_frequency_eV": 4.52, "highest_plasma_frequency_eV": 5.15, "resistivity_times_mean_free_path_along_best_axis_1e-16_ohm_m2": 13.6, "resistivity_times_mean_free_path_along_worst_axis_1e-16_ohm_m2": 16.1, "spin_polarisation_of_current_percent": 66}, "structure": {"cell": {"a": 8.19, "b": 3.889, "c": 8.019, "beta": 106.4}, "sites": [["Fe", "2a", 0, 0, 0], ["Fe", "4i", 0.343, 0, 0.4377], ["Pt", "4i", 0.0178, 0, 0.3364], ["Pt", "4i", 0.3385, 0, 0.1098], ["Cu", "4i", 0.3224, 0, 0.772]], "relaxed_in": "r²SCAN", "starting_structure": "a calculated one from the Alexandria database"}, "ground_state": {"method": "r²SCAN", "program": "dft", "energy_above_hull_meV_per_atom": 28, "magnetic_order": "ferromagnetic"}, "notes_on_the_results": {"notes": ["The plasma frequency is 5.15 eV at 8° from [10−1], 4.73 at 10° from [101] and 4.52 along b, with a root mean square of 4.81.", "The resistivity times λ is 13.6 × 10⁻¹⁶ Ω m² at 11° from [10−1], 15.8 along b and 16.1 at 12° from [101], with a harmonic mean of 15.1.", "The mean plasma frequency is 4.38 eV for the majority spin and 1.97 eV for the minority spin, which add in squares. In these sums the two spins have 0.12 and 0.27 states per eV and atom, with root-mean-square velocities of 9.18 and 2.72 × 10⁵ m/s. With one relaxation time, the current's spin polarisation is 66%, in favour of the majority spin."]}, "run_times": {"this_property": ["r²SCAN single point with band energies, 8 runs (9 atoms, 768 k-points, spin-polarised): from 28 s (bands at 164 k-points) to 47 s (bands at 405 k-points) on 16 vCPUs (AMD EPYC), summing to 5.2 min.", "BoltzTraP2, band interpolation and Boltzmann transport, 3 runs (9 atoms): from 20 s (12 bands, 164 irreducible k-points) to 37 s (13 bands, 1,214 irreducible k-points) on 4 vCPUs (AMD EPYC), summing to 79 s.", "Together these used 88 vCPU-minutes."]}}